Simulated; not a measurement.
{"formula": "BaRhN", "space_group": "P4_2/mmc", "property": "optical response and colour of a metal", "method": {"name": "r²SCAN", "program": "dft", "known_error": "In our tests on 21 metals, its reflectance near 633 nm missed the measured one by 4 percentage points in the median, but by 19 to 28 in copper, TiN and AuAl₂, and in an earlier test by 38 in VN."}, "notes": ["The spectrum is that of independent particles, without local fields or spin–orbit coupling. The free electrons' damping isn't calculated, but taken as 0.1 eV. The transitions between bands are smeared by 0.1 eV, and their lifetimes, which would smooth peaks and dips, are left out.", "A reflectance is a flat surface's at normal incidence, and the colour is that of its mirror reflection in daylight. They and ε are means over polarisations. The film is free-standing and has that mean ε, and the sunlight is AM1.5G. The sphere is far smaller than the wavelength, and a value for a range is a mean over photon energy. The dip is the lowest clear local minimum from 390 to 750 nm, and its place is only rough.", "The lowest plasmon is taken as the first energy at which ε₁ rises through zero with an ε₂ under 2, or under 5 if that zero is sharp. The strongest peak of energy loss can lie far higher. Over 8 eV ε₁ often grazes zero, so the plasmon can be many eV wide, and another zero could have counted. Its energy hasn't been tested against measurement."], "structure": {"cell": {"a": 3.797, "c": 8.576}, "sites": [["Ba", "2e", 0, 0, 0.25], ["Rh", "2b", 0.5, 0.5, 0], ["N", "2c", 0, 0.5, 0]], "relaxed_in": "r²SCAN", "starting_structure": "a calculated one from the Open Quantum Materials Database"}, "values": {"unscreened_plasma_energy_of_free_electrons_eV": 4.83, "least_unscreened_plasma_energy_over_polarisations_eV": 0.77, "polarisation_of_plasmon_and_onset": "across c", "lowest_plasmon_eV": 21.14, "interband_onset_eV": null, "reflectance_percent": {"450 nm": 40, "550 nm": 30, "633 nm": 44, "650 nm": 46}, "permittivity_at_633_nm": {"ε1": 0.44, "ε2": 4.7}, "dip_in_reflectance": {"wavelength_nm": 520, "reflectance_percent": 27}, "interband_ε2": {"0.5 eV": 16, "0.75 eV": 8.8, "1 eV": 5.8, "1.25 eV": 6.1, "1.5 eV": 6.9, "2 eV": 4.4, "3 eV": 6.8, "5 eV": 3.7}, "colour_CIELAB": {"L*": 65, "a*": 18, "b*": -5, "C*": 19}, "sunlight_absorbed_by_an_opaque_piece_percent": 48, "daylight_through_a_10_nm_film_percent": 62, "width_of_hyperbolic_range_eV": 0.72, "absorption_of_a_small_sphere_in_water_um2_per_um3": {"400 to 700 nm": 28, "700 to 1350 nm": 6.9}, "mean_interband_ε2_from_800_to_2500_nm": 7.9}, "ground_state": {"method": "r²SCAN", "program": "dft", "energy_above_hull_meV_per_atom": 32, "magnetic_order": "none"}, "notes_on_the_results": {"notes": ["The free electrons' plasma energy is 4.83 eV (5.9 across c and 0.8 along c). The plasmon is given for light polarised across c, where the crystal conducts best. That polarisation's ε₁ first rises through zero at 2.29 eV, but with an ε₂ of 3.9 that is too damped to count as a plasmon. With such a loss a zero counts only if its width is under a fifth of its energy, and this one's width is 0.60 eV. The lowest zero that is sharp, or has little loss, is the plasmon at 21.14 eV. By axis, the lowest plasmons are: none under 8 eV (a zero at 2.29 eV is too damped) across c and 4.80 eV along c.", "Up to 8 eV, the mean ε₂ of the transitions between bands has a local peak of 10 at 2.8 eV. For light polarised across c, the ε₂ of the transitions between bands is already over 1 at 0.3 eV, the lowest energy that is looked at, so no onset is given. A clear window, in which it stays under 1 just above the plasmon, is looked for only where the plasmon lies under 5 eV.", "At 633 nm, by axis, ε is −3.6 + 4.8i across c and 8.6 + 4.6i along c. Depending on the polarisation, it reflects 53% across c and 28% along c, a contrast of 25 points.", "Between 0.5 and 5 eV, a small sphere of it in water absorbs with its most prominent peak at 2.12 eV, where its cross-section for each volume is 37 μm² per μm³ and ε is −2.4 + 4.1i for the polarisation that absorbs most. By 5 eV that cross-section has risen further, to 53. The sphere's plasmon needs ε₁ near −3.5 and a small ε₂.", "From 0.75 eV to 1.47 eV the crystal is hyperbolic: ε₁ is negative for one polarisation and positive for another, and in both larger in size than ε₂. The loss matters least at 1.04 eV, where ε is −28 + 9.6i across c and 9.0 + 4.1i along c. Its lower end is set by the positive ε₁, and just beyond it ε is 5.7 + 5.7i along c. Its upper end is set by the positive ε₁, and just beyond it ε is 7.2 + 7.2i along c. The next widest such range is from 1.49 to 1.85 eV.", "The remaining notes are on the crystal's structure and ground state.", "The crystal lies 32 meV per atom above another structure of this formula, one from our own calculations in space group P4/mmm."]}, "run_times": {"this_property": ["r²SCAN single point with independent-particle optics (6 atoms, 486 k-points, 90 bands, k·p interpolation between the k-points): 49 s on 4 vCPUs (AMD EPYC)."]}}